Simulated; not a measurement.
{"formula": "C7H12N2O2", "space_group": "P-1", "property": "orbital make-up of the electronic states", "method": {"name": "r²SCAN+rVV10, with Löwdin's projections of the states", "program": "our DFT code", "known_error": "In our tests on 61 crystals, our DFT code and VASP agreed within 0.05 eV on a centre and 1 point on a share nine times in ten, but another choice of orbitals often changes a share by 10 to 60% of itself, and typically moves a centre by 0.1 eV, or by 0.3 for an early metal's d and 0.7 for a metal's p."}, "notes": ["Our DFT code projects the states on free atoms' orbitals, made orthogonal by Löwdin's method, and our own script averages over energy, so counts and shares are approximate.", "A shell's centre is the mean energy of the middle 80% of its filled states, over all its element's atoms, and its marks are the means around their 10% and 90% points. Its count includes its share of the bonds, so a formally empty shell has one too.", "Energies are from the valence-band top, and states are counted down to −12 eV. A shell may have gaps between its marks, so its centre is a mean and needn't be a level. Weight in a distant band can pull a mark far out, and the centre too.", "The shares of the highest filled and the lowest empty state are means over any states that are degenerate with them. Those within 0.3 eV can differ, since a flatter band nearby can outweigh that state.", "The rest of the states lies in shells that aren't named, such as most elements' outer s, or in no orbital, as between the atoms.", "The remaining notes are on the crystal's structure and ground state.", "In a crystal of molecules, the gap in r²SCAN+rVV10 was typically 35 to 45% narrower than by G₀W₀ in our tests."], "caution": "Some of these results are doubtful; see the notes after them.", "structure": {"cell": {"a": 5.561, "b": 7.799, "c": 9.652, "alpha": 110.28, "beta": 90.86, "gamma": 110.21}, "sites": [["C", "2i", 0.003, 0.0604, 0.2585], ["C", "2i", 0.1399, 0.2964, 0.8677], ["C", "2i", 0.2336, 0.1322, 0.7802], ["C", "2i", 0.2335, 0.4907, 0.7002], ["C", "2i", 0.4497, 0.1352, 0.8825], ["C", "2i", 0.4904, 0.2778, 0.6045], ["C", "2i", 0.4974, 0.5169, 0.3108], ["H", "2i", 0.0501, 0.8169, 0.6746], ["H", "2i", 0.0413, 0.5245, 0.8888], ["H", "2i", 0.0621, 0.0815, 0.1567], ["H", "2i", 0.1067, 0.4054, 0.5923], ["H", "2i", 0.1643, 0.0595, 0.3239], ["H", "2i", 0.2498, 0.6428, 0.7298], ["H", "2i", 0.3345, -0.0042, 0.5769], ["H", "2i", 0.3827, 0.1225, 0.9852], ["H", "2i", 0.394, 0.4261, 0.3711], ["H", "2i", 0.3857, 0.4565, 0.1987], ["H", "2i", 0.3804, 0.729, 0.0899], ["H", "2i", 0.5075, 0.0117, 0.8244], ["O", "2i", 0.0731, 0.2942, 0.9899], ["O", "2i", 0.3863, 0.7568, 0.5013], ["N", "2i", 0.1143, 0.429, 0.817], ["N", "2i", 0.3244, 0.13, 0.6375]], "relaxed_in": "r²SCAN+rVV10", "starting_structure": "a measured one from the Crystallography Open Database"}, "values": {"filled_shells": {"C 2p": {"electrons_per_atom": 2.7, "centre_eV": -4.75, "lower_mark_eV": -8.6, "upper_mark_eV": -2.4}, "H 1s": {"electrons_per_atom": 0.7, "centre_eV": -4.9, "lower_mark_eV": -9.6, "upper_mark_eV": -2.6}, "O 2p": {"electrons_per_atom": 4.7, "centre_eV": -2.65, "lower_mark_eV": -6.3, "upper_mark_eV": -0.2}, "N 2p": {"electrons_per_atom": 3.9, "centre_eV": -4.94, "lower_mark_eV": -10.2, "upper_mark_eV": -0.4}}, "shares_within_0.3_eV_of_the_valence_band_top_percent": {"O 2p": 59, "N 2p": 21, "C 2p": 14, "H 1s": 3, "the rest": 3}, "shares_within_0.3_eV_of_the_conduction_band_bottom_percent": {"C 2p": 52, "O 2p": 18, "N 2p": 13, "H 1s": 6, "the rest": 11}, "shares_of_the_highest_filled_state_percent": {"O 2p": 56, "N 2p": 24, "C 2p": 15, "H 1s": 3, "the rest": 2}, "shares_of_the_lowest_empty_state_percent": {"C 2p": 52, "O 2p": 19, "N 2p": 11, "H 1s": 5, "the rest": 14}}, "ground_state": {"method": "r²SCAN+rVV10", "program": "our DFT code", "energy_above_hull_meV_per_atom": 120, "magnetic_order": "none"}, "notes_on_the_results": {"notes": ["What a shell has below the lowest energy that is counted, as in the 2s bands of N, O and F, is left out, so its count can be short. That limit may run through a band here, so the marks and centres of N 2p may depend on it."]}, "run_times": {"this_property": ["Our DFT code, r²SCAN+rVV10 single point with density of states (46 atoms, 60 k-points, 616-point k-mesh for the density of states): 62 s on 16 vCPUs (AMD EPYC)."]}}